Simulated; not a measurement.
{"series": "Decomposition of RhCp(L)2 in the gas", "what_changes": "the ligand L", "about": "These values are gathered from the members' own records, and the series may have further members that aren't given here. A pair of members is compared in the methods that have both. The methods disagree on it if two put it in opposite orders, each by more than any stated margin, and it's otherwise too close to tell if one is within that margin. Signs are counted likewise. A percentage is null where the mean size is within the margin. Agreement between methods doesn't show that they're right.", "quantities": [{"quantity": "log10 of the forward rate per second of the first step of decomposition, or of a ceiling on it, at 300 °C", "methods_and_checks": ["Single points in Gaussian bases in the DFT code, on PBE0-D3(BJ) structures, for the single steps that a search with the learned potential OrbMol-v2 found likeliest. Saddles have transition-state theory's rates, and bonds that break without one a ceiling, from rejoining at every collision. The rates are for 10 Pa of the vapour in 100 Pa of N2, and are forward ones alone, so less is lost where the products rejoin. Surfaces, chains and routes of several steps aren't counted, and can be far faster. Against 5 measured rates of silanes' and aluminium alkyls' eliminations at high pressure, the rates were off by a mean factor of 18.1 in ωB97M-V, 19.8 in PBE0-D3(BJ) and 86.0 in r²SCAN-D4. As free-energy barriers, in ωB97M-V, 8 differences between them of over 0.2 eV (0.68 on average) were 29% off, and 100% had the right sign. So ωB97M-V missed our pass mark (tenfold, with differences under 50% off and 85% right in sign). No transition metal's rate was checked, nor the slowing at low pressure."], "members": [{"member": "Rh(C2H4)2Cp", "note": "In ωB97M-V at 300 °C the fastest is Rh(C2H4)2Cp → Rh(C2H4)Cp + C2H4, which has only a ceiling. It's for single molecules, with no oligomer counted. Its own record has doubts.", "ωB97M-V": 3.8, "PBE0-D3(BJ)": 2.6, "r²SCAN-D4": 1.7, "ωB97M(2)": 1.7, "CCSD(T)": 2.4}, {"member": "RhCp(CO)2", "note": "In ωB97M-V at 300 °C the fastest is RhCp(CO)2 → RhCp(CO) + CO, which has only a ceiling. It's for single molecules, with no oligomer counted. Its own record has doubts.", "ωB97M-V": -1.1, "PBE0-D3(BJ)": -3.7, "r²SCAN-D4": -5.0, "ωB97M(2)": -3.4, "CCSD(T)": -2.6}], "agreement": {"margin": 0.5, "all methods": {"on_each_member's_sign": {"agree": 2, "disagree": 0}, "on_each_pair's_order": {"agree": 1, "disagree": 0}}, "PBE0-D3(BJ) against ωB97M-V": {"on_each_member's_sign": {"agree": 2, "disagree": 0}, "on_each_pair's_order": {"agree": 1, "disagree": 0}, "mean_difference": -1.9, "mean_absolute_difference_as_percent_of_the_mean_size": 77.6, "mean_absolute_difference_in_changes_between_members_as_percent_of_their_mean_size": 28.6}, "r²SCAN-D4 against ωB97M-V": {"on_each_member's_sign": {"agree": 2, "disagree": 0}, "on_each_pair's_order": {"agree": 1, "disagree": 0}, "mean_difference": -3.0, "mean_absolute_difference_as_percent_of_the_mean_size": 122.4, "mean_absolute_difference_in_changes_between_members_as_percent_of_their_mean_size": 36.7}, "ωB97M(2) against ωB97M-V": {"on_each_member's_sign": {"agree": 2, "disagree": 0}, "on_each_pair's_order": {"agree": 1, "disagree": 0}, "mean_difference": -2.2, "mean_absolute_difference_as_percent_of_the_mean_size": 89.8, "mean_absolute_difference_in_changes_between_members_as_percent_of_their_mean_size": 4.1}, "CCSD(T) against ωB97M-V": {"on_each_member's_sign": {"agree": 2, "disagree": 0}, "on_each_pair's_order": {"agree": 1, "disagree": 0}, "mean_difference": -1.45, "mean_absolute_difference_as_percent_of_the_mean_size": 59.2, "mean_absolute_difference_in_changes_between_members_as_percent_of_their_mean_size": 2.0}}}]}